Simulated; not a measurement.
{"formula": "Ba2Si3O8", "space_group": "P2_1", "property": "phonon spectrum", "method": {"name": "harmonic phonons by finite displacements in r²SCAN", "program": "The DFT code for the forces and phonopy 4.13 for the interpolation, with our own scripts for the force constants and sums", "known_error": "In our tests of r²SCAN on insulators without moments, the highest optical frequency at Γ, without any longitudinal shift, was typically 1.3% from the measured one (91 crystals) and the entropy at 298 K 1.2% (62), with nine in ten within about 6 and 4%, but one soft polar mode was 30% too low."}, "notes": ["The force constants are from frozen waves at 8 distinct wavevectors, on a superlattice that is at least 9 Å across.", "The LO–TO splitting is from Born charges and ε∞ found by perturbation theory with r²SCAN.", "On a superlattice under 10 Å across the displacements may be off by 5% or more, since it has few of the long waves on which they rest.", "The sums over the modes are given whether or not the crystal survives to each temperature, and leave out anharmonicity and thermal expansion.", "An instability between the calculated wavevectors could be missed, as could a weak one to a uniform strain.", "The Debye temperature is that of a Debye spectrum with the same mean frequency, and can lie far from the usual one, which rests on the sound waves.", "The dispersion's lines are in the reciprocal axes of the conventional cell, and run from Γ up to the wave that doubles the primitive cell. A point with * is interpolated, which is least sure for the lowest branches, and can make a real mode imaginary. At ζ = 0 the longitudinal modes have their shift for that direction. On a superlattice under 10 Å across, a low mode with * can be off by half or more, as one was in our test of HfVGe. Only the lowest and the highest modes are listed, and … stands for the rest.", "Wavevectors q are in the reciprocal axes of the conventional cell.", "The remaining notes are on the crystal's structure and ground state.", "The gap in r²SCAN is typically 20 to 30% too narrow, by our tests."], "values": {"has_imaginary_modes": false, "highest_frequency_cm-1": 1163, "optical_frequencies_at_gamma_cm-1": [52, 55, 58, 58, 63, 64, 67, 68, 70, 72, 73, 77, 79, 88, 89, 90, 92, 94, 95, 96, 98, 101, 102, 103, 106, 109, 110, 113, 117, 118, 121, 123, 128, 129, 138, 143, 152, 154, 157, 157, 161, 164, 167, 176, 177, 184, 185, 200, 204, 207, 209, 214, 220, 227, 229, 241, 252, 253, 255, 268, 274, 276, 282, 283, 291, 298, 305, 308, 312, 318, 328, 334, 334, 353, 353, 364, 367, 380, 382, 383, 387, 390, 394, 425, 428, 429, 433, 452, 452, 457, 461, 466, 467, 477, 477, 490, 490, 505, 505, 510, 514, 527, 528, 531, 538, 543, 545, 586, 587, 623, 630, 705, 707, 736, 737, 742, 743, 750, 751, 762, 768, 927, 930, 932, 933, 934, 936, 936, 943, 981, 981, 982, 988, 1005, 1006, 1010, 1014, 1019, 1021, 1022, 1026, 1051, 1053, 1056, 1059, 1064, 1069, 1070, 1084, 1098, 1101, 1102, 1163], "frequencies_at_zone_boundary_cm-1": {"q = (0, 0, 1/2)": [33, 34, 35, 36, 55, 56, 61, 62, 65, 66, 69, 70, 71, 72, 79, 80, 83, 84, 90, 90, 91, 94, 97, 97, 99, 100, 102, 105, 108, 109, 111, 113, 118, 119, 127, 130, 135, 137, 149, 150, 157, 158, 160, 164, 167, 172, 173, 179, 195, 196, 197, 202, 214, 216, 218, 219, 228, 229, 246, 249, 252, 255, 270, 273, 278, 280, 285, 288, 301, 302, 310, 311, 323, 324, 333, 335, 353, 353, 365, 366, 381, 382, 385, 386, 390, 394, 425, 426, 433, 434, 452, 453, 459, 459, 469, 469, 477, 478, 489, 490, 505, 505, 512, 512, 528, 528, 538, 538, 543, 545, 586, 587, 627, 628, 707, 708, 736, 737, 745, 746, 750, 752, 767, 767, 929, 930, 933, 934, 935, 936, 944, 944, 981, 981, 986, 986, 1004, 1005, 1018, 1018, 1019, 1020, 1023, 1025, 1055, 1055, 1060, 1060, 1064, 1065, 1080, 1080, 1099, 1100, 1161, 1161], "q = (1/2, 0, 0)": [34, 36, 38, 40, 56, 56, 60, 62, 63, 65, 65, 67, 70, 71, 73, 76, 79, 85, 87, 87, 91, 93, 97, 100, 102, 102, 103, 106, 107, 113, 114, 116, 120, 121, 123, 131, 138, 140, 148, 148, 154, 156, 160, 164, 172, 179, 180, 185, 189, 191, 199, 204, 205, 211, 216, 220, 229, 232, 241, 244, 248, 256, 270, 273, 281, 282, 291, 291, 296, 298, 307, 311, 320, 326, 334, 336, 353, 355, 365, 366, 376, 378, 384, 386, 392, 402, 420, 428, 434, 435, 452, 453, 457, 462, 471, 476, 478, 478, 489, 490, 505, 509, 512, 522, 528, 528, 534, 535, 544, 545, 594, 595, 622, 623, 709, 710, 736, 738, 741, 742, 747, 755, 762, 767, 925, 928, 932, 934, 935, 936, 936, 947, 981, 981, 988, 1000, 1006, 1008, 1011, 1011, 1016, 1022, 1031, 1031, 1054, 1057, 1058, 1062, 1071, 1074, 1078, 1085, 1103, 1106, 1122, 1154], "q = (1/2, 0, 1/2)": [42, 43, 44, 45, 49, 50, 50, 51, 68, 68, 70, 72, 77, 78, 78, 80, 84, 85, 86, 89, 92, 93, 93, 95, 97, 99, 105, 105, 105, 105, 108, 114, 114, 118, 127, 128, 136, 139, 149, 151, 156, 156, 158, 163, 176, 179, 180, 191, 195, 195, 197, 200, 209, 210, 214, 217, 230, 233, 241, 242, 251, 253, 272, 273, 281, 282, 291, 291, 296, 298, 309, 309, 322, 324, 333, 336, 354, 354, 365, 365, 378, 379, 384, 386, 393, 399, 424, 425, 431, 434, 452, 452, 458, 458, 471, 474, 479, 481, 490, 490, 507, 508, 512, 514, 528, 529, 533, 534, 546, 547, 594, 595, 622, 622, 710, 710, 736, 736, 740, 742, 753, 753, 766, 766, 927, 927, 932, 934, 935, 936, 942, 943, 981, 981, 992, 992, 1006, 1007, 1014, 1014, 1016, 1017, 1026, 1028, 1054, 1055, 1058, 1059, 1068, 1068, 1089, 1091, 1102, 1104, 1143, 1144], "q = (0, 1/2, 0)": [58, 58, 67, 67, 70, 70, 74, 74, 78, 78, 80, 80, 85, 85, 88, 88, 93, 93, 95, 95, 99, 99, 103, 103, 111, 111, 115, 115, 117, 117, 126, 126, 137, 137, 139, 139, 145, 145, 158, 158, 162, 162, 167, 167, 174, 174, 177, 177, 196, 196, 204, 204, 224, 224, 245, 245, 261, 261, 266, 266, 276, 276, 282, 282, 289, 289, 300, 300, 304, 304, 316, 316, 347, 347, 350, 350, 369, 369, 375, 375, 389, 389, 393, 393, 408, 408, 416, 416, 418, 418, 426, 426, 448, 448, 452, 452, 455, 455, 457, 457, 469, 469, 478, 478, 486, 486, 497, 497, 605, 605, 614, 614, 700, 700, 704, 704, 712, 712, 715, 715, 773, 773, 782, 782, 943, 943, 947, 947, 971, 971, 974, 974, 997, 997, 998, 998, 1014, 1014, 1017, 1017, 1030, 1030, 1034, 1034, 1038, 1038, 1042, 1042, 1048, 1048, 1051, 1051, 1086, 1086, 1089, 1089], "q = (1/2, 1/2, 1/2)": [60, 60, 68, 68, 69, 69, 75, 75, 78, 78, 79, 79, 85, 85, 87, 87, 93, 93, 99, 99, 104, 104, 107, 107, 112, 112, 113, 113, 117, 117, 124, 124, 138, 138, 140, 140, 149, 149, 152, 152, 161, 161, 166, 166, 170, 170, 173, 173, 193, 193, 199, 199, 225, 225, 256, 256, 259, 259, 270, 270, 282, 282, 285, 285, 291, 291, 296, 296, 300, 300, 308, 308, 346, 346, 351, 351, 367, 367, 378, 378, 391, 391, 393, 393, 406, 406, 410, 410, 422, 422, 428, 428, 449, 449, 452, 452, 454, 454, 460, 460, 468, 468, 478, 478, 486, 486, 497, 497, 609, 609, 610, 610, 699, 699, 706, 706, 710, 710, 718, 718, 776, 776, 779, 779, 944, 944, 946, 946, 971, 971, 974, 974, 997, 997, 998, 998, 1014, 1014, 1017, 1017, 1031, 1031, 1033, 1033, 1039, 1039, 1042, 1042, 1049, 1049, 1050, 1050, 1087, 1087, 1089, 1089], "q = (1/2, 1/2, 0)": [60, 60, 68, 68, 71, 71, 73, 73, 77, 77, 80, 80, 83, 83, 88, 88, 93, 93, 98, 98, 101, 101, 104, 104, 110, 110, 113, 113, 119, 119, 127, 127, 134, 134, 142, 142, 148, 148, 155, 155, 160, 160, 166, 166, 168, 168, 180, 180, 194, 194, 200, 200, 226, 226, 255, 255, 258, 258, 269, 269, 280, 280, 283, 283, 287, 287, 298, 298, 304, 304, 313, 313, 345, 345, 352, 352, 367, 367, 379, 379, 390, 390, 393, 393, 405, 405, 412, 412, 420, 420, 428, 428, 449, 449, 452, 452, 453, 453, 460, 460, 468, 468, 478, 478, 486, 486, 497, 497, 606, 606, 614, 614, 699, 699, 706, 706, 710, 710, 718, 718, 775, 775, 779, 779, 943, 943, 947, 947, 971, 971, 974, 974, 997, 997, 998, 998, 1013, 1013, 1018, 1018, 1030, 1030, 1034, 1034, 1038, 1038, 1042, 1042, 1048, 1048, 1050, 1050, 1087, 1087, 1089, 1089], "q = (0, 1/2, 1/2)": [63, 63, 65, 65, 70, 70, 74, 74, 77, 77, 79, 79, 81, 81, 91, 91, 94, 94, 95, 95, 99, 99, 103, 103, 113, 113, 115, 115, 120, 120, 124, 124, 136, 136, 140, 140, 146, 146, 155, 155, 163, 163, 167, 167, 173, 173, 175, 175, 195, 195, 203, 203, 224, 224, 246, 246, 262, 262, 268, 268, 280, 280, 285, 285, 291, 291, 296, 296, 304, 304, 312, 312, 348, 348, 350, 350, 369, 369, 374, 374, 390, 390, 393, 393, 407, 407, 417, 417, 419, 419, 426, 426, 448, 448, 453, 453, 454, 454, 458, 458, 468, 468, 478, 478, 486, 486, 497, 497, 609, 609, 610, 610, 700, 700, 704, 704, 713, 713, 715, 715, 773, 773, 782, 782, 944, 944, 946, 946, 971, 971, 974, 974, 997, 997, 998, 998, 1015, 1015, 1016, 1016, 1031, 1031, 1033, 1033, 1038, 1038, 1042, 1042, 1048, 1048, 1050, 1050, 1087, 1087, 1089, 1089]}, "dispersion_cm-1": {"(ζ, 0, 0)": {"ζ = 0": [0, 0, 0, 52, 55, 58, 58, 63, 63, 67, 68, 71, 71, 73, 77, 79, 88, 90, "…", 1084, 1098, 1102, 1123, 1163], "ζ = 1/4*": [19, 20, 33, 47, 54, 56, 58, 60, 63, 66, 68, 70, 70, 73, 78, "…", 1085, 1102, 1102, 1123, 1159], "ζ = 1/2": [34, 35, 38, 40, 56, 56, 60, 62, 63, 65, 65, 67, 70, 71, 73, 76, "…", 1085, 1103, 1106, 1122, 1154]}, "(0, ζ, 0)": {"ζ = 0": [0, 0, 0, 52, 55, 58, 58, 63, 64, 67, 68, 70, 72, 73, 77, 79, 89, 89, "…", 1085, 1098, 1101, 1102, 1163], "ζ = 1/4*": [40, 52, 57, 63, 64, 67, 70, 71, 72, 73, 76, 77, 79, 84, 84, "…", 1067, 1090, 1093, 1095, 1122], "ζ = 1/2": [58, 58, 67, 67, 70, 70, 74, 74, 78, 78, 80, 80, 85, 85, 88, 88, 93, 93, 95, 95, 99, 99, 103, 103, 111, 111, 115, 115, 117, 117, "…", 1042, 1042, 1048, 1048, 1051, 1051, 1086, 1086, 1089, 1089]}, "(0, 0, ζ)": {"ζ = 0": [0, 0, 0, 52, 55, 58, 58, 63, 63, 67, 68, 70, 71, 73, 77, 79, 88, 90, "…", 1084, 1098, 1102, 1159, 1163], "ζ = 1/4*": [18, 18, 32, 47, 51, 53, 60, 63, 64, 66, 70, 71, 74, 74, 77, "…", 1083, 1098, 1101, 1160, 1163], "ζ = 1/2": [33, 34, 35, 36, 55, 56, 61, 62, 65, 66, 69, 69, 71, 72, 79, "…", 1080, 1099, 1100, 1161, 1161]}}, "density_of_states": {"bin_width_cm-1": 100, "percent_of_modes": [14, 18, 11, 10, 12, 4, 3, 6, 0, 7, 12, 1]}, "mean_frequency_cm-1": 452, "mean_frequency_by_element_cm-1": {"Ba": 96, "Si": 594, "O": 488}, "debye_temperature_of_the_mean_frequency_K": 867, "widest_gap_cm-1": 139, "branch_groups": [{"branches": 124, "range_cm-1": [0, 786], "kinetic_energy_percent": {"O": 60, "Si": 21, "Ba": 19}}, {"branches": 8, "range_cm-1": [925, 974], "kinetic_energy_percent": {"O": 73, "Si": 27}}, {"branches": 24, "range_cm-1": [981, 1163], "kinetic_energy_percent": {"O": 68, "Si": 32}}], "zero_point_energy_meV_per_atom": 84.0, "vibrational_free_energy_meV_per_atom": {"50 K": 84, "100 K": 82, "200 K": 71, "298 K": 54, "600 K": -31, "1000 K": -195}, "vibrational_entropy_J_per_K_mol_atoms": {"50 K": 2.1, "100 K": 6.2, "200 K": 13.7, "298 K": 19.7, "600 K": 33.5, "1000 K": 45.1}, "isochoric_heat_capacity_J_per_K_mol_atoms": {"50 K": 4.0, "100 K": 8.2, "200 K": 13.6, "298 K": 16.9, "600 K": 21.8, "1000 K": 23.7}, "isochoric_specific_heat_at_298_K_J_per_g_K": 0.453, "mean_on_site_force_constant_N_per_m": {"Ba": 91, "Si": 762, "O": 326}, "rms_displacement_along_one_axis_at_298_K_Å": {"Ba": 0.094, "Si": 0.08, "O": 0.109}, "rms_displacement_along_one_axis_at_0_K_Å": {"Ba": 0.038, "Si": 0.043, "O": 0.062}, "rms_displacement_by_axis_at_298_K_Å": {"Ba": {"a": 0.095, "b": 0.097, "c": 0.089}, "Si": {"a": 0.085, "b": 0.077, "c": 0.079}, "O": {"a": 0.114, "b": 0.109, "c": 0.104}}}, "measured": ["Measured on Ba2Si3O8 (P21/c): heat capacity 223.7 J/(mol K) (296.29 K).", "Measured on Ba2Si3O8 (P21/c): standard entropy 258.2 J/(mol K) (298 K).", "Measured on Ba2Si3O8 (P21/c): standard entropy 19.86 J/(K·mol of atoms) (298 K).", "Measured on Ba2Si3O8 (P21/c): standard entropy 258.2 J/(mol K), or 19.86 J/(K·mol of atoms) (298 K)."], "structure": {"cell": {"a": 12.47, "b": 4.693, "c": 13.992, "beta": 93.49}, "sites": [["Ba", "2a", 0.0819, 0, 0.1107], ["Ba", "2a", 0.083, 0.9547, 0.6112], ["Ba", "2a", 0.356, 0.4678, 0.5308], ["Ba", "2a", 0.3568, 0.4554, 0.0329], ["Si", "2a", 0.1498, 0.0221, 0.3886], ["Si", "2a", 0.1506, 0.9311, 0.8884], ["Si", "2a", 0.2236, 0.4323, 0.7752], ["Si", "2a", 0.224, 0.5289, 0.2758], ["Si", "2a", 0.4715, 0.5256, 0.812], ["Si", "2a", 0.475, 0.5268, 0.3123], ["O", "2a", 0.0293, 0.9531, 0.4153], ["O", "2a", 0.0309, 0.0097, 0.9152], ["O", "2a", 0.1409, 0.6031, 0.8424], ["O", "2a", 0.1469, 0.356, 0.3475], ["O", "2a", 0.184, 0.8576, 0.2898], ["O", "2a", 0.1898, 0.1003, 0.7923], ["O", "2a", 0.213, 0.4494, 0.1659], ["O", "2a", 0.2135, 0.499, 0.6644], ["O", "2a", 0.2352, 0.9539, 0.9787], ["O", "2a", 0.2347, 0.9815, 0.4778], ["O", "2a", 0.3428, 0.49, 0.8272], ["O", "2a", 0.3457, 0.4971, 0.3253], ["O", "2a", 0.4649, 0.9468, 0.5886], ["O", "2a", 0.4657, 0.9443, 0.0901], ["O", "2a", 0.4962, 0.8587, 0.7855], ["O", "2a", 0.4986, 0.3592, 0.7136]], "relaxed_in": "r²SCAN", "starting_structure": "a calculated one from the Materials Project"}, "ground_state": {"method": "r²SCAN", "program": "dft", "energy_above_hull_meV_per_atom": 0, "magnetic_order": "none"}, "notes_on_the_results": {"notes": ["The optical frequencies at Γ are without the shift of the longitudinal modes, which takes none above the highest.", "The zone's boundary is listed only where a wave doubles the cell. The softest mode there has 60% of its kinetic energy on Ba, 24% on O and 16% on Si, and moves the atoms mostly along b."]}, "run_times": {"this_property": ["r²SCAN single point, 703 runs: from 17 s (52 atoms, 24 k-points) to 2.2 min (104 atoms, 12 k-points) on 16 vCPUs, summing to 9.3 h.", "r²SCAN DFPT permittivity and Born charges with their ground state (52 atoms, 12 k-points, further k-points of its own for the field's response): 54 s on 16 vCPUs (AMD EPYC).", "phonopy, phonon spectrum and thermal properties from given force constants (52 atoms): 40 s on 4 vCPUs (Intel Xeon).", "phonopy, phonon density of states from given force constants (52 atoms): 4 s on 4 vCPUs (Intel Xeon).", "phonopy, phonon dispersion from given force constants (52 atoms): 3 s on 4 vCPUs (Intel Xeon).", "Together these used 149 vCPU-hours."]}}